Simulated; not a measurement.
{"formula": "Au6ZnSb", "space_group": "P4/mmm", "property": "orbital make-up of the electronic states", "method": {"name": "r²SCAN, with Löwdin's projections of the states", "program": "our DFT code", "known_error": "In our tests on 61 crystals, our DFT code and VASP agreed within 0.05 eV on a centre and 1 point on a share nine times in ten, but another choice of orbitals often changes a share by 10 to 60% of itself, and typically moves a centre by 0.1 eV, or by 0.3 for an early metal's d and 0.7 for a metal's p."}, "notes": ["Our DFT code projects the states on free atoms' orbitals, made orthogonal by Löwdin's method, and our own script averages over energy, so counts and shares are approximate.", "A shell's centre is the mean energy of the middle 80% of its filled states, over all its element's atoms, and its marks are the means around their 10% and 90% points. Its count includes its share of the bonds, so a formally empty shell has one too.", "In our tests against measurement (in arXiv:1505.05245 and arXiv:2007.11150), r²SCAN put the d states of Zn and Cd 1.6 to 3.2 eV too high.", "Energies are from the Fermi level, and states are counted down to −12 eV, or −17 for Zn 3d, Sb 5s and Sb 5p. A shell may have gaps between its marks, so its centre is a mean and needn't be a level. Weight in a distant band can pull a mark far out, and the centre too.", "Densities of states are of both spins, and are converged to about 5%, except beside narrow peaks and in dips. Those at the Fermi level are averaged over about 0.1 eV, so beside a steep edge they take in its tail.", "These states are calculated without spin–orbit coupling, which would split Au 5d and Sb 5p."], "caution": "Some of these results are doubtful; see the notes after them.", "values": {"filled_shells": {"Au 5d": {"electrons_per_atom": 9.8, "centre_eV": -4.53, "lower_mark_eV": -6.3, "upper_mark_eV": -2.7}, "Zn 3d": {"electrons_per_atom": 10.0, "centre_eV": -7.8, "lower_mark_eV": -8.0, "upper_mark_eV": -6.9}, "Sb 5s": {"electrons_per_atom": 1.9, "centre_eV": -9.33, "lower_mark_eV": -11.5, "upper_mark_eV": -2.6}, "Sb 5p": {"electrons_per_atom": 3.6, "centre_eV": -3.89, "lower_mark_eV": -7.2, "upper_mark_eV": -0.5}}, "states_at_the_fermi_level_per_eV_per_atom": 0.33, "mean_states_per_eV_per_atom_in_ranges_from_the_fermi_level": {"−1.5 to 0 eV": 0.39, "−0.3 to 0 eV": 0.31, "0 to 0.3 eV": 0.33, "0 to 1.5 eV": 0.27}, "shares_at_the_fermi_level_percent": {"Sb 5p": 25, "Au 5d": 22, "Sb 5s": 2, "the rest": 51}, "states_at_the_fermi_level_per_eV_per_atom_of_its_element": {"Au 5d": 0.1, "Zn 3d": 0.006, "Sb 5s": 0.049, "Sb 5p": 0.66}}, "structure": {"cell": {"a": 4.078, "c": 8.74}, "sites": [["Au", "1a", 0, 0, 0], ["Au", "1b", 0, 0, 0.5], ["Au", "4i", 0, 0.5, 0.2288], ["Zn", "1c", 0.5, 0.5, 0], ["Sb", "1d", 0.5, 0.5, 0.5]], "relaxed_in": "r²SCAN", "starting_structure": "a calculated one from the Alexandria database"}, "ground_state": {"method": "r²SCAN", "program": "our DFT code", "energy_above_hull_meV_per_atom": 96, "magnetic_order": "none"}, "notes_on_the_results": {"notes": ["Within 1.5 eV of the Fermi level the density of states, per eV and atom and averaged over about 0.1 eV, is highest (0.53) at −1.15 eV. It stays above half of that from −1.43 to +0.38 eV. Within 1.5 eV of the Fermi level it is lowest (0.19) at the lower end of that range.", "The rest of the states lies in shells that aren't named, such as most elements' outer s, or in no orbital, as between the atoms. At the Fermi level it is so large that the named shells are a poor description. Most metals' empty p shells aren't projected on, so their neighbours' counts and shares take in part of that weight."]}, "run_times": {"this_property": ["Our DFT code, r²SCAN single point with density of states (8 atoms, 324 k-points, 2,048-point k-mesh for the density of states): 19 s on 16 vCPUs (Intel Xeon)."]}}